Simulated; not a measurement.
{"formula": "SrMgPd4Sb2", "space_group": "R-3m", "property": "relaxed structure and formation energy", "method": {"name": "r²SCAN", "program": "dft", "known_error": "On compounds other than oxides and halides in our tests, it missed measured formation enthalpies by 0.06 eV per atom and volumes by 1.6% on average. Its competing phases and elements may have used any of our builds. Put on one zero, their energies agreed within 0.13 meV per atom in nine of ten, but about one magnetic run in fifty ended in another state."}, "notes": ["A learned potential took the relaxation's first steps, and DFT finished it. No distortion of lower symmetry was looked for, except any that an order of spins or orbitals brings, so the crystal may be unstable against one.", "The values with spin–orbit coupling rest on a further run, with no atom moved. All the others leave it out.", "The hull is built from a list of measured and predicted phases of these elements, in the same method. Most of those were relaxed by a learned potential and then loosely by DFT, which in a few left the potential's cell as it was.", "In our tests the cohesive energies of 22 transition metals missed by 0.4 eV per atom on average, and a compound carries its elements' errors in proportion.", "The states at the Fermi level are averaged over about 0.1 eV.", "A label such as Pd1 counts that element's sites, in the structure's order.", "Our list of phases has no other structure of this formula, so none was compared."], "structure": {"cell": {"a": 4.531, "c": 27.408}, "sites": [["Sr", "3a", 0, 0, 0], ["Mg", "3b", 0, 0, 0.5], ["Pd", "6c", 0, 0, 0.1398], ["Pd", "6c", 0, 0, 0.4075], ["Sb", "6c", 0, 0, 0.243]], "relaxed_in": "r²SCAN", "before_relaxation": {"source": "a calculated one from the Alexandria database", "space_group": "R-3m", "cell": {"a": 4.574, "c": 27.32}, "sites": [["Sr", "3a", 0, 0, 0], ["Mg", "3b", 0, 0, 0.5], ["Pd", "6c", 0, 0, 0.1388], ["Pd", "6c", 0, 0, 0.406], ["Sb", "6c", 0, 0, 0.2428]]}}, "values": {"formation_energy_eV_per_atom": -0.693, "energy_above_hull_meV_per_atom": 75, "cohesive_energy_eV_per_atom": 3.82, "band_gap_eV": 0.0, "states_at_fermi_level_per_eV_per_atom": 0.39, "unenhanced_sommerfeld_coefficient_mJ_per_K2_per_mol_of_atoms": 0.93, "density_g_per_cm3": 7.98, "volume_Å3_per_atom": 20.31, "magnetic_order": "none", "formation_energy_with_spin_orbit_eV_per_atom": -0.686, "band_gap_with_spin_orbit_eV": 0.0, "states_at_fermi_level_with_spin_orbit_per_eV_per_atom": 0.4, "dimensions_of_bonding": 3, "is_polar": false, "nearest_neighbours_Å": {"Mg–Pd": 2.54, "Pd–Sb": 2.65, "Sr–Pd": 3.31}, "neighbours": {"Sr": "6 Pd at 3.31 Å and 6 Sb at 3.60 Å", "Mg": "8 Pd (2 at 2.54 and 6 at 2.72 Å) [cube]", "Pd1": "3 Mg at 2.72 Å, 4 Sb (1 at 2.83 and 3 at 2.95 Å) and 6 Pd (3 at 3.00 and 3 at 3.18 Å)", "Pd2": "1 Mg at 2.54 Å, 3 Sb at 2.65 Å, 3 Pd at 3.18 Å and 3 Sr at 3.31 Å", "Sb": "7 Pd (3 at 2.65, 1 at 2.83 and 3 at 2.95 Å), 3 Mg at 3.35 Å and 3 Sr at 3.60 Å"}, "lowest_mixture_of_other_formulas": [{"formula": "Mg2Pd5Sb", "space_group": "Pbam", "share_of_atoms": 0.5, "formation_energy_eV_per_atom": -0.639, "structure_is_from": "Alexandria"}, {"formula": "Sr3Pd4Sb4", "space_group": "Immm", "share_of_atoms": 0.344, "formation_energy_eV_per_atom": -0.929, "structure_is_from": "Alexandria"}, {"formula": "SrPd2Sb2", "space_group": "P4/nmm", "share_of_atoms": 0.156, "formation_energy_eV_per_atom": -0.828, "structure_is_from": "the Materials Project"}], "energy_above_that_mixture_meV_per_atom": 75}, "notes_on_the_results": {"notes": ["The formation energy is relative to fcc Sr (ferromagnetic in r²SCAN, unlike the real metal; the moments lower that metal by about 8 meV per Sr atom), hcp Mg, fcc Pd (ferromagnetic in r²SCAN, unlike the real metal; the moments lower that metal by about 10 meV per Pd atom) and rhombohedral Sb.", "No lower state came from starting with parallel spins."]}, "run_times": {"relaxation_and_ground_state": ["The learned potential PET-MAD, first guess at the structure, which DFT may not use (8 atoms): 13 s on 4 vCPUs (AMD EPYC).", "r²SCAN single point, 5 runs (8 atoms): from 9 s (50 k-points, spin-polarised) to 16 s (578 k-points) on 4 vCPUs (AMD EPYC), summing to 59 s.", "r²SCAN relaxation (8 atoms, 256 k-points, 6 steps): 16 s on 4 vCPUs (AMD EPYC).", "r²SCAN single point with band energies (8 atoms, 338 k-points, bands at 156 k-points): 8 s on 16 vCPUs (AMD EPYC).", "r²SCAN single point with density of states (8 atoms, 196 k-points, 1,568-point k-mesh for the density of states): 8 s on 16 vCPUs (AMD EPYC).", "r²SCAN+SOC single point with density of states (8 atoms, 196 k-points, 1,568-point k-mesh for the density of states): 28 s on 16 vCPUs (AMD EPYC).", "Together these used 18 vCPU-minutes."]}}